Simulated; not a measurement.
{"formula": "Cu2Cr3GeS8", "space_group": "R-3m", "property": "surface energy and work function", "of": {"face": "(1 0 -1 1)", "terminations": ["Cr, with Cu at 0.73 Å beneath it as cut", "Cu, with 4 S at 0.76 Å beneath it as cut"]}, "method": {"name": "r²SCAN on a slab", "program": "dft", "known_error": "In our r²SCAN tests on four faces of Fe and Ni, work functions were 0.25 to 1.0 eV too low, and Fe's mean surface energy matched measurement; other magnets' are untested."}, "notes": ["The slab was started in the crystal's magnetic order, and no other was tried at the face.", "The surface stress is rough: in our test on one face of a metal, it went from 0.8 to 1.9 N/m with the mesh and the thickness.", "The moments are sizes, for each element's outermost atoms, however deep those lie. Each is within a sphere whose radius is about 0.4 of its atom's shortest bond, so a change in that bond at the face changes the value by that alone.", "The cut breaks 7.1 Cr–S (2.39 to 2.40 Å) and 4.7 Cu–S (2.27 Å) bonds per nm², for the two new faces together.", "The slab's two sides differ, so its energy and stress are their means, and any pair of numbers is in the order of the terminations.", "The slab is bare and stoichiometric. A learned potential (PET-OMat) chose its cut and starting positions, from which r²SCAN relaxed it, with its middle held. A reconstruction may have been missed, and no other thickness was tried.", "The remaining notes are on the crystal's structure and ground state.", "Without a U, r²SCAN can turn an insulating sulfide or selenide with moments into a metal, as r²SCAN did GaV₄S₈ in our tests, though most such metals had no gap in HSE06 either.", "r²SCAN can give a metal moments that are too large, or that the real one lacks, and can choose the wrong order."], "structure": {"cell": {"a": 6.971, "c": 17.23}, "sites": [["Cu", "6c", 0, 0, 0.3728], ["Cr", "9d", 0.5, 0, 0.5], ["Ge", "3a", 0, 0, 0], ["S", "6c", 0, 0, 0.2417], ["S", "18h", 0.1578, 0.8422, 0.0867]], "relaxed_in": "r²SCAN", "starting_structure": "a guess, made by putting other elements into another crystal's structure, and relaxing or resizing it with learned potentials", "slab": {"atoms": 56, "thickness_A": 11.4, "surface_cell": {"a": 6.97, "b": 12.17, "gamma": 90.0}}}, "values": {"mean_surface_energy_J_per_m2": 0.96, "work_function_eV": [3.6, 6.32], "mean_tensile_surface_stress_averaged_over_directions_N_per_m": -0.3, "outer_atoms_move_out_from_slab_middle_A": [{"Cr": -0.25}, {"Cu": -0.74}], "moment_within_spheres_of_topmost_atoms_μB": [{"Cr": 2.99}, {"Cr": 2.56}], "their_moment_within_spheres_in_the_crystal_μB": [{"Cr": 2.68}, {"Cr": 2.68}]}, "ground_state": {"method": "r²SCAN", "program": "dft", "energy_above_hull_meV_per_atom": 0, "magnetic_order": "antiferromagnetic"}, "notes_on_the_results": {"notes": ["Another cut of this face gives 0.91 J/m²."]}, "run_times": {"this_property": ["The learned potential PET-OMat, first guess at the structure, which DFT may not use (28 atoms): 11 s on 4 vCPUs (AMD EPYC).", "The learned potential PET-OMat, screening and relaxations of candidate slabs, 4 runs: from 78 s (at most 96 atoms, 1 face) to 5.7 min (at most 96 atoms, 7 faces) on 16 vCPUs, summing to 10 min.", "r²SCAN relaxation in a fixed cell, 6 runs (spin-polarised, cell with vacuum): from 51 s (28 atoms, 36 k-points, 5 steps) to 12 min (84 atoms, 18 k-points, 6 steps) on 16 vCPUs, summing to 28 min.", "r²SCAN single point, 10 runs (spin-polarised): from 22 s (28 atoms, 64 k-points, cell with vacuum) to 9.6 min (84 atoms, 32 k-points, cell with vacuum) on 16 vCPUs, summing to 38 min.", "Together these used 20 vCPU-hours.", "These runs were for 6 cuts of its faces together."]}}